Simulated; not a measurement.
{"formula": "Cu4Ag2Au5", "space_group": "C2/m", "property": "Bader charges", "method": {"name": "r²SCAN, with Bader's analysis of the density", "program": "our DFT code", "known_error": "In our tests on over 100 crystals, our DFT code's and VASP's mean charges of an element differed by 0.01 e in the median, and by about 0.3 e at most, in perchlorates, where our DFT code's match a calculation with all the electrons."}, "notes": ["Sites are numbered by element in the order of the structure's list, and are given only where an element's atoms differ by 0.05 e or more.", "A Bader charge is not an oxidation state: in a salt it's usually smaller, and in an alloy it also counts how the atoms share the space.", "Our own script averages the atoms' charges, and gives any maximum of the density on a bond between two like atoms of a non-metal or metalloid to those atoms.", "Electrons between the atoms, as in an electride, count as an atom's unless the density has a maximum there.", "The values leave out spin–orbit coupling."], "values": {"mean_charges_e": {"Cu": 0.32, "Ag": 0.12, "Au": -0.3}, "charges_of_unlike_sites_e": {"Au1": -0.26, "Au2": -0.29, "Au3": -0.33}, "mean_basin_volumes_Å3": {"Cu": 11.6, "Ag": 15.5, "Au": 18.3}}, "structure": {"cell": {"a": 9.055, "b": 4.026, "c": 9.486, "beta": 101.96}, "sites": [["Cu", "4i", 0.1917, 0, 0.2719], ["Cu", "4i", 0.4501, 0, 0.1762], ["Ag", "4i", 0.0803, 0, 0.644], ["Au", "2a", 0, 0, 0], ["Au", "4i", 0.2803, 0, 0.902], ["Au", "4i", 0.3608, 0, 0.5587]], "relaxed_in": "r²SCAN", "starting_structure": "a calculated one from the Alexandria database"}, "ground_state": {"method": "r²SCAN", "program": "our DFT code", "energy_above_hull_meV_per_atom": 54, "magnetic_order": "none"}, "run_times": {"this_property": ["Our DFT code, r²SCAN single point with Bader charges (11 atoms, 576 k-points): 20 s on 16 vCPUs (AMD EPYC)."]}}